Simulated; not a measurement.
{"material": "amorphous SiO₂/largely crystalline HfO₂ with an oxide layer of 75% Ca and 25% Sn", "family": "dipole layers between amorphous silica and largely crystalline hafnia", "design": {"dopant": "Sn", "codopant": "Ca", "share": 75}, "added_cations_1e14_per_cm2": {"Ca": 5.44, "Sn": 1.81}, "method": "Learned potentials made this structure. NEP89 quenched the two films, and PET-MAD relaxed them, and then, with every mass set to 25 u, melted the middle of the stack at 5000 K, held it at 3200 K for 4.5 ps, cooled it to 1400 K in 9 ps and then to 100 K, and relaxed it. r²SCAN at 500 eV (PAW, Γ point, dipole correction) then relaxed it for up to 12 steps, towards 0.12 eV/Å. Atoms tagged 0 stayed where the potentials put them, and those tagged 2 moved as one body. The undoped stacks' and crystalline oxides' values were calculated beforehand in the DFT code, with the same PAW files. A threshold shift is the vacuum step of a blank, which is the same stack with a layer of HfO₂, less this stack's.", "check_against_measurements": "This method missed its check: for six elements, differences between mean shifts were 0.32 V off, where 0.25 was allowed and predicting no change gives 0.44. That supports a large change's direction, and not its size. The other quantities are unchecked. No measured shift was compared for Ca. No measured shift was compared for Sn.", "limits": "There is no silicon channel, gate metal or fixed charge, and the layer was put at the interface by hand. The potentials have no explicit long-range electrostatics. PET-MAD's energies favour large dipoles more than r²SCAN's do, so it probably exaggerates differences between layers. The slab's free faces can set its gap. The melt's height is fixed by an assumed volume for each oxide, which the added thickness mostly repeats.", "note": "This is one small glass. Its step scatters from glass to glass by 0.6 to 1.2 V, depending on the layer, so only the mean of many is a prediction. A state's shares are as the DFT code divides it among the atoms, and another division would give other shares.", "zero_of_the_shifts": "The blank only adds HfO₂ to HfO₂, which should shift nothing, yet its vacuum step lies 0.26 ± 0.05 V from that of the stack with no layer, for an unknown cause. So the zero of these shifts is unsure by about that much, and those from the blank were mostly more negative than the measured ones.", "threshold_shift_of_all_cells_V": {"mean": -0.666, "standard_error": 0.08, "cells": 123, "mean_from_the_stack_with_no_layer": -0.394}, "left_out_of_the_mean_because": "the gap was under 0.2 eV", "r2SCAN": {"vacuum_step_hafnia_less_silica_eV": -1.348, "slab_gap_eV": 0.016, "highest_filled_state_shares": {"O": 0.87, "Si": 0.01, "Hf": 0.04, "Sn": 0.08, "Ca": 0.01}, "lowest_empty_state_shares": {"O": 0.74, "Si": 0.01, "Hf": 0.02, "Sn": 0.22, "Ca": 0.01}, "threshold_shift_V": 0.397, "largest_force_left_eV_per_angstrom": 0.096, "dopants": {"Ca": {"effective_coordination_number": 4.92, "oxygen_bond_angstrom": 2.373, "share_of_its_oxygens_on_Si": 0.65, "share_of_its_oxygens_on_Hf": 0.5}, "Sn": {"effective_coordination_number": 3.39, "oxygen_bond_angstrom": 1.982, "share_of_its_oxygens_on_Si": 0.43, "share_of_its_oxygens_on_Hf": 0.71}}, "Si_O_Si_bridges": 41, "oxygens_on_one_Si": 15, "O_O_bonds": 0}, "structure_from_the_learned_potentials": {"cell_angstrom": [10.5, 10.5, 29.0], "elements": "O O O O Si O O Si O O O Si O O Si O O Si O O O O O O O O O O Si O Si O Si O O Si O Si O O O O Si O Si O O Si O O Si Si Si O O Si O O O O O Si Si O Si Si O Si Si Si O O O O O O O O O O Hf Hf Hf Hf Hf O Hf O O Hf Hf O O O O O O O O Hf O O O Hf Hf O Hf O O Hf Hf O Hf O O Hf O O O O O O Hf O O Hf Hf Hf O O Hf Hf Hf O Hf O O O O O O O O O O Sn O O O Ca Sn O O O Ca Ca Ca O O Ca Ca O", "tags": "010000101011000010001100101101100111011101101010101010001111111000110110212121212221211122121222221122121221111222212111122112112111222211111221111111111111111111", "positions_angstrom": [[1.927, 1.31, 7.802], [7.208, 6.446, 12.483], [3.949, 4.829, 6.031], [0.362, 1.265, 5.682], [1.901, 1.433, 6.17], [4.692, 8.739, 5.547], [8.046, 4.385, 10.883], [2.369, 4.428, 6.161], [9.419, 2.287, 15.452], [0.579, 6.617, 7.605], [1.432, 7.14, 11.279], [4.402, 4.368, 9.766], [9.398, 4.539, 7.382], [5.057, 4.369, 8.232], [8.849, 8.543, 6.227], [2.846, 0.21, 5.655], [2.846, 8.685, 10.361], [0.757, 1.27, 8.919], [10.086, 7.746, 5.506], [2.122, 8.178, 6.026], [8.938, 0.025, 11.925], [9.68, 6.066, 11.986], [7.41, 8.107, 5.594], [7.438, 3.297, 8.608], [7.33, 1.704, 10.72], [5.612, 6.641, 6.841], [5.018, 7.798, 9.497], [10.278, 8.479, 10.028], [5.364, 5.053, 6.801], [1.346, 4.504, 11.7], [3.225, 5.04, 16.044], [6.166, 9.104, 7.665], [8.04, 3.655, 7.13], [3.174, 3.309, 10.072], [0.094, 5.313, 9.682], [8.791, 8.343, 9.401], [9.86, 1.13, 8.114], [8.575, 0.886, 15.804], [1.912, 1.944, 12.011], [0.691, 2.627, 9.809], [2.357, 2.89, 5.608], [5.832, 8.711, 14.192], [8.171, 5.962, 11.324], [6.804, 4.389, 6.32], [1.77, 3.128, 10.969], [1.598, 4.3, 7.617], [4.064, 10.226, 12.747], [5.981, 8.136, 6.358], [6.524, 9.777, 11.939], [1.528, 5.65, 5.406], [5.282, 9.118, 12.749], [9.491, 1.085, 6.527], [7.137, 3.229, 10.191], [8.904, 10.156, 6.075], [3.611, 9.394, 7.853], [0.962, 7.053, 6.088], [4.355, 2.314, 15.045], [7.91, 9.668, 9.713], [8.132, 6.991, 10.042], [1.214, 0.02, 9.892], [5.625, 3.702, 10.593], [7.643, 0.113, 11.013], [3.936, 7.425, 10.627], [8.875, 8.168, 7.801], [4.966, 9.235, 8.744], [0.256, 5.11, 8.12], [3.837, 5.796, 10.357], [0.554, 5.812, 11.165], [3.306, 9.262, 6.254], [1.205, 8.844, 10.745], [5.136, 10.497, 9.679], [8.444, 2.309, 6.307], [2.622, 6.526, 23.531], [8.914, 10.382, 14.602], [2.618, 1.276, 23.534], [5.796, 7.619, 19.363], [6.119, 8.966, 23.59], [4.11, 1.361, 17.441], [4.366, 1.316, 21.58], [0.208, 5.364, 17.805], [9.62, 5.155, 22.06], [4.37, 2.569, 23.164], [0.871, 7.818, 23.162], [7.857, 3.887, 19.316], [7.868, 7.819, 23.162], [4.181, 8.959, 17.47], [0.883, 6.34, 19.435], [0.142, 7.872, 16.927], [7.869, 1.319, 21.579], [0.87, 2.568, 23.163], [1.298, 1.066, 19.294], [2.62, 8.966, 23.594], [2.756, 6.265, 17.031], [0.871, 4.04, 21.774], [0.866, 1.317, 21.578], [2.62, 3.717, 23.592], [9.618, 6.523, 23.532], [7.867, 6.568, 21.577], [10.002, 0.104, 19.856], [5.701, 2.765, 16.382], [6.118, 6.525, 23.532], [9.62, 3.714, 23.585], [2.857, 10.412, 19.959], [2.622, 10.405, 22.065], [2.265, 8.264, 17.052], [6.119, 1.276, 23.534], [6.119, 5.155, 22.061], [4.286, 4.215, 17.034], [9.106, 2.998, 18.146], [7.699, 6.939, 19.483], [4.53, 1.661, 19.395], [7.869, 9.291, 21.774], [6.12, 10.405, 22.064], [9.62, 8.963, 23.585], [6.12, 3.717, 23.589], [9.822, 9.314, 18.288], [4.367, 6.566, 21.575], [8.936, 0.194, 17.2], [5.592, 10.424, 19.806], [2.756, 2.444, 19.64], [6.382, 5.205, 20.008], [4.369, 4.039, 21.774], [4.369, 7.817, 23.162], [9.73, 7.698, 19.62], [2.396, 5.209, 20.005], [7.87, 2.569, 23.162], [9.047, 6.597, 16.636], [10.476, 3.63, 16.874], [4.37, 9.289, 21.775], [1.165, 2.09, 17.516], [2.718, 1.974, 16.064], [4.274, 8.867, 19.446], [9.621, 10.404, 22.062], [0.873, 9.291, 21.775], [2.62, 5.154, 22.062], [7.869, 4.041, 21.773], [1.27, 9.963, 17.898], [9.543, 4.95, 15.513], [7.851, 5.538, 17.99], [9.406, 5.127, 20.043], [6.112, 2.817, 18.686], [9.62, 1.272, 23.535], [0.869, 6.566, 21.577], [1.75, 0.794, 14.749], [4.578, 7.755, 12.102], [8.413, 3.847, 14.175], [1.102, 9.529, 12.294], [7.862, 7.313, 15.288], [2.571, 8.43, 15.096], [10.388, 1.081, 13.14], [2.428, 9.749, 13.745], [6.746, 4.1, 15.33], [3.878, 5.533, 14.708], [8.029, 8.191, 17.843], [4.309, 5.536, 18.958], [8.243, 8.618, 13.423], [5.863, 6.247, 14.25], [2.434, 7.747, 19.145], [1.974, 3.906, 15.858], [3.398, 0.686, 10.676], [6.427, 9.208, 16.423], [6.953, 1.166, 15.948]]}, "structure_after_r2SCAN": {"cell_angstrom": [10.5, 10.5, 29.0], "elements": "O O O O Si O O Si O O O Si O O Si O O Si O O O O O O O O O O Si O Si O Si O O Si O Si O O O O Si O Si O O Si O O Si Si Si O O Si O O O O O Si Si O Si Si O Si Si Si O O O O O O O O O O Hf Hf Hf Hf Hf O Hf O O Hf Hf O O O O O O O O Hf O O O Hf Hf O Hf O O Hf Hf O Hf O O Hf O O O O O O Hf O O Hf Hf Hf O O Hf Hf Hf O Hf O O O O O O O O O O Sn O O O Ca Sn O O O Ca Ca Ca O O Ca Ca O", "tags": "010000101011000010001100101101100111011101101010101010001111111000110110212121212221211122121222221122121221111222212111122112112111222211111221111111111111111111", "positions_angstrom": [[1.927, 1.31, 7.802], [7.231, 6.347, 12.443], [3.949, 4.829, 6.031], [0.362, 1.265, 5.682], [1.901, 1.433, 6.17], [4.692, 8.739, 5.547], [8.115, 4.289, 10.918], [2.369, 4.428, 6.161], [9.49, 2.199, 15.172], [0.579, 6.617, 7.605], [1.444, 7.131, 11.274], [4.408, 4.374, 9.751], [9.398, 4.539, 7.382], [5.057, 4.369, 8.232], [8.849, 8.543, 6.227], [2.846, 0.21, 5.655], [2.86, 8.68, 10.362], [0.757, 1.27, 8.919], [10.086, 7.746, 5.506], [2.122, 8.178, 6.026], [8.926, 0.065, 11.879], [9.704, 6.032, 11.996], [7.41, 8.107, 5.594], [7.438, 3.297, 8.608], [7.257, 1.68, 10.703], [5.612, 6.641, 6.841], [5.036, 7.796, 9.496], [10.268, 8.448, 10.034], [5.364, 5.053, 6.801], [1.367, 4.486, 11.715], [3.343, 4.908, 15.94], [6.166, 9.104, 7.665], [8.04, 3.655, 7.13], [3.196, 3.301, 10.064], [0.106, 5.299, 9.69], [8.793, 8.306, 9.391], [9.86, 1.13, 8.114], [8.68, 0.779, 15.639], [1.962, 1.935, 12.009], [0.706, 2.612, 9.835], [2.357, 2.89, 5.608], [5.879, 8.628, 14.166], [8.218, 5.888, 11.29], [6.804, 4.389, 6.32], [1.805, 3.121, 10.967], [1.598, 4.3, 7.617], [4.095, 10.172, 12.75], [5.981, 8.136, 6.358], [6.557, 9.723, 11.943], [1.528, 5.65, 5.406], [5.309, 9.063, 12.734], [9.491, 1.085, 6.527], [7.13, 3.21, 10.178], [8.904, 10.156, 6.075], [3.611, 9.394, 7.853], [0.962, 7.053, 6.088], [4.427, 2.211, 14.977], [7.912, 9.626, 9.724], [8.152, 6.932, 10.029], [1.198, 0.001, 9.891], [5.651, 3.758, 10.592], [7.602, 0.102, 10.984], [3.944, 7.41, 10.605], [8.875, 8.168, 7.801], [4.966, 9.235, 8.744], [0.256, 5.11, 8.12], [3.811, 5.792, 10.328], [0.586, 5.794, 11.162], [3.306, 9.262, 6.254], [1.208, 8.829, 10.703], [5.161, 10.471, 9.71], [8.444, 2.309, 6.307], [2.78, 6.35, 23.397], [9.028, 10.237, 14.476], [2.776, 1.101, 23.4], [5.916, 7.485, 19.179], [6.278, 8.79, 23.455], [4.259, 1.285, 17.349], [4.525, 1.14, 21.445], [0.34, 5.235, 17.637], [9.779, 4.979, 21.925], [4.528, 2.394, 23.029], [1.029, 7.642, 23.027], [8.021, 3.767, 19.19], [8.027, 7.643, 23.027], [4.271, 8.862, 17.348], [0.973, 6.173, 19.325], [0.263, 7.769, 16.788], [8.027, 1.143, 21.444], [1.028, 2.392, 23.028], [1.414, 0.92, 19.197], [2.779, 8.791, 23.459], [2.882, 6.148, 16.904], [1.03, 3.864, 21.639], [1.024, 1.142, 21.443], [2.779, 3.542, 23.457], [9.777, 6.347, 23.397], [8.025, 6.393, 21.442], [10.124, -0.035, 19.715], [5.774, 2.608, 16.327], [6.276, 6.35, 23.397], [9.778, 3.538, 23.45], [3.006, 10.294, 19.815], [2.781, 10.229, 21.93], [2.369, 8.129, 16.931], [6.278, 1.101, 23.4], [6.278, 4.979, 21.926], [4.501, 4.189, 16.898], [9.143, 2.9, 17.872], [7.81, 6.829, 19.369], [4.714, 1.531, 19.317], [8.028, 9.116, 21.639], [6.278, 10.23, 21.93], [9.779, 8.787, 23.45], [6.279, 3.541, 23.454], [9.943, 9.209, 18.147], [4.526, 6.391, 21.44], [9.138, 0.135, 17.026], [5.74, 10.28, 19.631], [2.9, 2.308, 19.564], [6.557, 5.07, 19.857], [4.528, 3.864, 21.64], [4.528, 7.641, 23.027], [9.866, 7.542, 19.446], [2.546, 5.032, 19.831], [8.029, 2.394, 23.028], [9.157, 6.527, 16.52], [10.615, 3.523, 16.733], [4.528, 9.114, 21.64], [1.263, 1.986, 17.442], [2.808, 1.785, 15.982], [4.401, 8.736, 19.322], [9.78, 10.229, 21.928], [1.032, 9.115, 21.641], [2.779, 4.979, 21.927], [8.028, 3.866, 21.638], [1.409, 9.838, 17.788], [9.694, 4.858, 15.351], [8.012, 5.452, 17.872], [9.618, 4.93, 19.893], [6.25, 2.686, 18.567], [9.779, 1.097, 23.4], [1.027, 6.39, 21.443], [1.822, 0.609, 14.702], [4.598, 7.709, 12.09], [8.456, 3.82, 14.166], [1.091, 9.484, 12.269], [7.953, 7.173, 15.162], [2.651, 8.223, 14.97], [10.533, 0.989, 13.005], [2.463, 9.572, 13.67], [6.81, 4.019, 15.228], [3.919, 5.397, 14.562], [8.16, 8.103, 17.708], [4.484, 5.452, 18.862], [8.294, 8.496, 13.297], [5.89, 6.204, 14.177], [2.567, 7.587, 19.044], [2.133, 3.744, 15.796], [3.411, 0.677, 10.662], [6.501, 9.092, 16.37], [7.077, 1.075, 15.819]]}, "run_times": ["melt and quench of 2 cells with the learned potential PET-MAD, 64 runs (162 atoms): 1,901 to 6,134 s each on 4 vCPUs (AMD EPYC, Intel Xeon).", "r²SCAN relaxation, 128 runs (162 atoms): 123 to 1,045 s each on 16 vCPUs (AMD EPYC, Intel Xeon).", "HSE06 single point, 4 runs (162 atoms): 644 to 1,051 s each on 16 vCPUs (Intel Xeon)."]}